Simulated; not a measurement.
{"formula": "Y7Pd2Se2", "space_group": "Imm2", "property": "orbital make-up of the electronic states", "method": {"name": "r²SCAN, with Löwdin's projections of the states", "program": "our DFT code", "known_error": "In our tests on 61 crystals, our DFT code and VASP agreed within 0.05 eV on a centre and 1 point on a share nine times in ten, but another choice of orbitals often changes a share by 10 to 60% of itself, and typically moves a centre by 0.1 eV, or by 0.3 for an early metal's d and 0.7 for a metal's p."}, "notes": ["Our DFT code projects the states on free atoms' orbitals, made orthogonal by Löwdin's method, and our own script averages over energy, so counts and shares are approximate.", "A shell's centre is the mean energy of the middle 80% of its filled states, over all its element's atoms, and its marks are the means around their 10% and 90% points. Its count includes its share of the bonds, so a formally empty shell has one too.", "Energies are from the Fermi level, and states are counted down to −12 eV, or −17 for Y 4d and Se 4p. A shell may have gaps between its marks, so its centre is a mean and needn't be a level. Weight in a distant band can pull a mark far out, and the centre too.", "Densities of states are of both spins, and are converged to about 5%, except beside narrow peaks and in dips. Those at the Fermi level are averaged over about 0.1 eV, so beside a steep edge they take in its tail.", "The rest of the states lies in shells that aren't named, such as most elements' outer s, or in no orbital, as between the atoms. Most metals' empty p shells aren't projected on, so their neighbours' counts and shares take in part of that weight.", "The d shell of Y is wide enough to take in part of the neighbours' states, so its weight in the filled states and at the Fermi level can be too high.", "These states are calculated without spin–orbit coupling, which would split Se 4p."], "caution": "The crystal's structure or ground state is in some doubt; see the notes after the results.", "values": {"filled_shells": {"Y 4d": {"electrons_per_atom": 2.0, "centre_eV": -1.85, "lower_mark_eV": -5.1, "upper_mark_eV": -0.2}, "Pd 4d": {"electrons_per_atom": 9.2, "centre_eV": -3.62, "lower_mark_eV": -4.0, "upper_mark_eV": -3.3}, "Se 4p": {"electrons_per_atom": 4.7, "centre_eV": -4.72, "lower_mark_eV": -5.6, "upper_mark_eV": -3.1}}, "states_at_the_fermi_level_per_eV_per_atom": 0.64, "mean_states_per_eV_per_atom_in_ranges_from_the_fermi_level": {"−1.5 to 0 eV": 0.69, "−0.3 to 0 eV": 0.7, "0 to 0.3 eV": 0.75, "0 to 1.5 eV": 0.89}, "shares_at_the_fermi_level_percent": {"Y 4d": 80, "Pd 4d": 4, "Se 4p": 1, "the rest": 15}, "states_at_the_fermi_level_per_eV_per_atom_of_its_element": {"Y 4d": 0.8, "Pd 4d": 0.12, "Se 4p": 0.05}}, "structure": {"cell": {"a": 3.881, "b": 15.317, "c": 9.543}, "sites": [["Y", "2a", 0, 0, 0], ["Y", "4d", 0, 0.1195, 0.4048], ["Y", "4d", 0, 0.3151, 0.6105], ["Y", "4d", 0, 0.3651, 0.2513], ["Pd", "4d", 0, 0.2406, 0.9129], ["Se", "2a", 0, 0, 0.6523], ["Se", "2b", 0, 0.5, 0.7506]], "relaxed_in": "r²SCAN", "starting_structure": "a calculated one, made by putting other elements into a structure from the Materials Project or the Crystallography Open Database and relaxing it with the learned potential PET-OMat"}, "ground_state": {"method": "r²SCAN", "program": "our DFT code", "energy_above_hull_meV_per_atom": 22, "magnetic_order": "ferromagnetic", "kind_of_order_is_decided_in_this_method": false}, "notes_on_the_results": {"notes": ["Within 1.5 eV of the Fermi level the density of states, per eV and atom and averaged over about 0.1 eV, is highest (1.06) at +1.15 eV. Within 1.5 eV of the Fermi level it is lowest (0.40) at the lower end of that range.", "The remaining notes are on the crystal's structure and ground state.", "The magnetic order is undecided, since the lowest states are too close to rank with confidence. DFT often gives a metal weak moments that the real one lacks, so this one's may not be real."]}, "run_times": {"this_property": ["Our DFT code, r²SCAN single point with density of states, with its SCF unconverged (11 atoms, 10×10×10 k-mesh, 18×18×18 k-mesh for the density of states, spin-polarised): 12 min on 16 vCPUs (AMD EPYC).", "Our DFT code, r²SCAN single point with density of states (11 atoms, 10×10×10 k-mesh, 18×18×18 k-mesh for the density of states, spin-polarised): 13 min on 32 vCPUs (AMD EPYC).", "Together these used 10 vCPU-hours."]}}